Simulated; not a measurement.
{"formula": "MgCdSi2P4", "space_group": "I-4", "property": "point defect", "of": {"defect": "As on Si's site", "site": ["Si", "2d", 0, 0.5, 0.75]}, "method": {"name": "r²SCAN supercell at one k-point, searched from several starting structures in PBEsol, corrected for its size, and set against HSE06's band edges", "program": "VASP 6.6.1, with our DFT code for the band edges and the permittivity, and pydefect 0.10.1 for the correction", "known_error": "Twenty donors' levels were 0.15 eV from measured ones on average, but the seven deeper than 0.1 eV were 0.4 off and the worst 1.4; formation energies were 0.5 eV off for Schottky and Frenkel pairs, nearly all in halides, and a like calculation of neutral oxygen vacancies was 0.8 eV off."}, "notes": ["Only the nearest neighbours are listed, so longer bonds may be left out.", "The remaining notes are on the crystal's structure and ground state.", "The gap in r²SCAN is typically 20 to 30% too narrow, by our tests."], "caution": "Some of these results are doubtful; see the notes after them.", "structure": {"cell": {"a": 5.702, "c": 10.355}, "sites": [["Mg", "2a", 0, 0, 0], ["Cd", "2c", 0, 0.5, 0.25], ["Si", "2b", 0, 0, 0.5], ["Si", "2d", 0, 0.5, 0.75], ["P", "8g", 0.2056, 0.253, 0.6231]], "relaxed_in": "r²SCAN", "starting_structure": "a calculated one from the Open Quantum Materials Database"}, "values": {"host_band_gap_eV": 2.11, "stable_charges": [1, 0, -1], "transition_levels": [{"charges": "+1/0", "above_valence_band_eV": 1.61, "below_conduction_band_eV": 0.5}, {"charges": "0/-1", "above_valence_band_eV": 1.99, "below_conduction_band_eV": 0.12}], "formation_energy_with_fermi_level_at_valence_band_top_eV": {"+1": 0.04, "0": 1.65, "-1": 3.64}, "formation_energy_with_fermi_level_in_mid_gap_eV": 1.09, "growth_for_these_energies": {"favours_the_defect": "most", "chemical_potentials_from_elements_at_0_K_eV": {"As": -0.06, "Si": -0.48}, "in_equilibrium_with": ["solid CdAs₂ from the Materials Project", "solid MgP₄ from the Materials Project"]}, "unpaired_electrons": {"+1": 0, "0": 1, "-1": 0}, "capture_of_a_carrier": {"charge_before": 0, "captures": "hole", "zero_phonon_line_eV": 1.61, "relaxation_energy_eV": 0.22, "mean_phonon_energy_meV": 38, "huang_rhys_factor": 5.8, "classical_barrier_to_nonradiative_capture_eV": 2.22, "emission_peak_if_radiative_eV": 1.39, "emission_width_at_300_K_eV": 0.27}}, "ground_state": {"method": "r²SCAN", "program": "our DFT code", "energy_above_hull_meV_per_atom": 0, "magnetic_order": "none"}, "notes_on_the_results": {"notes": ["Charges from +1 to −1 were calculated, in a supercell of 48 atoms whose images lie 10.4 Å apart. There, at one mean-value k-point, away from Γ, VASP relaxed ten defect structures with PBEsol, and then, with r²SCAN, the best at each charge that the defect held. A relaxation stops, often at its first step in the second functional, once it is predicted to gain under 4 meV more in the first or 8 meV in the second, and that gain is counted. One that runs out of steps may have up to 50 meV left. The size correction (after Kumagai and Oba) uses a static permittivity of 10.9 to 11.1 by axis. Of two sites it is on the one that is lowest at a charge of +1, by 0.02 eV in PBEsol. Its other charges were started only there, and on another site its levels may differ.", "Aligned by the mean electrostatic potential, HSE06's valence-band top lies 0.30 eV below r²SCAN's, and its conduction-band bottom 0.08 eV above r²SCAN's, whose gap is 1.73 eV with the supercell's settings. Unless it is said below, a deep level stays put while those edges move, so its depth changes by that edge's shift.", "At a charge of +1, it has 4 P at 2.33 Å, where Si had 4 P at 2.25 Å. At a charge of 0, with one unpaired electron and 80% of the atoms' spin on four P and one As, it has 4 P at 2.40 Å, where Si had 4 P at 2.25 Å. At a charge of −1, it has 4 P at 2.41 to 2.53 Å, where Si had 4 P at 2.25 Å.", "At a charge of 0 the defect can capture a hole from the valence-band top, which frees 1.61 eV. The atoms then move, by 1.8 amu^½ Å in mass-weighted distance, and give 0.22 eV to phonons, so the emission peaks at 1.39 eV. Of that relaxation, 0.04 eV is the correction for the cell's size, mostly for the ions' polarisation beyond it. The motion and its forces are only those within the cell. By the forces that set off that motion, the phonons' mean energy is 38 meV, and so the Huang–Rhys factor is 5.8. That makes the band 0.21 eV wide at half its height in the cold, and 0.27 eV at 300 K. The two states' parabolas cross 2.2 eV up, which is the classical barrier to capture without light. Any error in HSE06's gap passes into these energies. Stiff modes rule the phonons' mean energy, so the Huang–Rhys factor is a lower bound. In our tests in GaN, this method's emission peaks were 0.15 to 0.9 eV too low.", "These further numbers aren't settled. At a charge of 0 the search for a trapped electron found one that is bound by 0.65 eV, but only 22% of it lies on its leading atom. The distortion that traps the electron costs 0.23 eV, so that its light would peak at 1.23 eV."]}, "run_times": {"this_property": ["Our DFT code, r²SCAN single point (8 atoms, 4×4×4 k-mesh): 4 s on 4 vCPUs (AMD EPYC 9R05).", "Our DFT code, HSE06 single point with band energies (8 atoms, 4×4×4 k-mesh, bands at 2 k-points): 31 s on 16 vCPUs (AMD EPYC).", "Our DFT code, r²SCAN single point with band energies (8 atoms, 5×5×5 k-mesh, bands at 4 k-points): 8 s on 4 vCPUs (Intel Xeon 6975P-C).", "Our DFT code, r²SCAN DFPT Γ-point phonons, permittivity and Born charges with their ground state (8 atoms, 5×5×5 k-mesh, further k-points of its own for the field's response): 2.2 min on 4 vCPUs (Intel Xeon Platinum 8488C).", "pydefect, finite-size charge corrections, 16 runs: 2 to 3 s each on 4 vCPUs, summing to 37 s.", "Its runs, timed or not, include those on the perfect crystal, and any on an element, but not those behind its hull of competing phases."]}}